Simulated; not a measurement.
{"formula": "SrZn2In", "space_group": "Pmma", "property": "plasma frequency and Fermi velocity", "method": {"name": "r²SCAN", "program": "The DFT code and BoltzTraP2 26.3.1", "known_error": "In our tests on 28 metals, its plasma frequencies missed the measured ones by 13% in the median and were mostly too high, most of all in the magnets Fe and FeSn, at 1.7 and 2.6 times the measured."}, "notes": ["BoltzTraP2 interpolated the bands from 3408 irreducible k-points. The sums over the Fermi surface are at 300 K, without spin–orbit coupling. The plasma frequency is Drude's, unscreened. All electrons are taken to have one mean free path λ, which isn't calculated. Correlations that make electrons heavier are left out."], "values": {"plasma_frequency_eV": 5.58, "rms_fermi_velocity_1e5_m_per_s": 8.17, "resistivity_times_mean_free_path_1e-16_ohm_m2": 13.7, "lowest_plasma_frequency_eV": 5.36, "highest_plasma_frequency_eV": 5.77, "resistivity_times_mean_free_path_along_best_axis_1e-16_ohm_m2": 13.3, "resistivity_times_mean_free_path_along_worst_axis_1e-16_ohm_m2": 14.6}, "structure": {"cell": {"a": 5.526, "b": 4.257, "c": 7.87}, "sites": [["Sr", "2e", 0.25, 0, 0.3159], ["Zn", "2b", 0, 0.5, 0], ["Zn", "2e", 0.25, 0, 0.9108], ["In", "2f", 0.25, 0.5, 0.6714]], "relaxed_in": "r²SCAN", "starting_structure": "a calculated one from the Alexandria database"}, "ground_state": {"method": "r²SCAN", "program": "dft", "energy_above_hull_meV_per_atom": 47, "magnetic_order": "none"}, "notes_on_the_results": {"notes": ["The plasma frequency is 5.77 eV along b, 5.61 along a and 5.36 along c, with a root mean square of 5.58. On their own k-mesh, these sums have 0.41 states per eV and atom at the Fermi level.", "The resistivity times λ is 13.3 × 10⁻¹⁶ Ω m² along a, 13.4 along b and 14.6 along c, with a harmonic mean of 13.7."]}, "run_times": {"this_property": ["r²SCAN single point with band energies (8 atoms, 252 k-points, bands at 80 k-points): 20 s on 4 vCPUs (AMD EPYC).", "r²SCAN single point with band energies, 9 runs (8 atoms, 252 k-points): from 5 s (bands at 192 k-points) to 28 s (bands at 1,704 k-points) on 16 vCPUs (AMD EPYC), summing to 2.4 min.", "BoltzTraP2, band interpolation and Boltzmann transport, 4 runs (8 atoms): from 10 s (5 bands, 80 irreducible k-points) to 18 s (6 bands, 1,284 irreducible k-points) on 4 vCPUs, summing to 54 s.", "BoltzTraP2, band interpolation and Boltzmann transport (8 atoms, 6 bands, 3,408 irreducible k-points): 44 s on 32 vCPUs (Intel Xeon).", "Together these used 67 vCPU-minutes."]}}